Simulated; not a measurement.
{"formula": "AuSn4", "space_group": "Ccce", "property": "Bader charges", "method": {"name": "r²SCAN, with Bader's analysis of the density", "program": "our DFT code", "known_error": "In our tests on over 100 crystals, our DFT code's and VASP's mean charges of an element differed by 0.01 e in the median, and by about 0.3 e at most, in perchlorates, where our DFT code's match a calculation with all the electrons."}, "notes": ["A Bader charge is not an oxidation state: in a salt it's usually smaller, and in an alloy it also counts how the atoms share the space.", "Our own script averages the atoms' charges, and gives any maximum of the density on a bond between two like atoms of a non-metal or metalloid to those atoms.", "Electrons between the atoms, as in an electride, count as an atom's unless the density has a maximum there.", "The values leave out spin–orbit coupling.", "The remaining notes are on the crystal's structure and ground state.", "r²SCAN puts grey tin, the reference for Sn, about 0.1 eV per atom too far below white tin, the metal (against the real difference in Mehl et al., arXiv:2010.07168). So a metal's formation energy can be about 0.1 eV too high for each Sn atom, as our fit to measured intermetallics also finds, with a wide scatter. That changes its energy above the hull only where elemental Sn is a competing phase."], "values": {"mean_charges_e": {"Au": -1.0, "Sn": 0.25}, "mean_basin_volumes_Å3": {"Au": 24.6, "Sn": 25.7}}, "structure": {"origin_choice": 2, "cell": {"a": 6.574, "b": 11.859, "c": 6.538}, "sites": [["Au", "4a", 0, 0.25, 0.25], ["Sn", "16i", 0.1649, 0.1194, 0.5851]], "relaxed_in": "r²SCAN", "starting_structure": "a measured one from the Crystallography Open Database"}, "ground_state": {"method": "r²SCAN", "program": "our DFT code", "energy_above_hull_meV_per_atom": 80, "magnetic_order": "none"}, "notes_on_the_results": {"notes": ["The remaining notes are on the crystal's structure and ground state.", "The crystal's relaxation began in space group Aea2 with 10 atoms in the primitive cell, and ended within 0.03 Å of the higher symmetry of space group Ccce."]}, "run_times": {"this_property": ["Our DFT code, r²SCAN single point with Bader charges (10 atoms, 360 k-points): 27 s on 4 vCPUs (AMD EPYC)."]}}